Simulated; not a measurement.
{"formula": "Li2PbPuBr8", "space_group": "P-1", "property": "relaxed structure and formation energy", "method": {"name": "r²SCAN+rVV10", "program": "dft", "known_error": "On compounds of Pa to Cm in our tests, with or without rVV10, it missed over 50 measured formation enthalpies by 0.07 to 0.08 eV per atom and 147 volumes by 2.2% on average."}, "notes": ["A learned potential took the relaxation's first steps, and DFT finished it. No distortion of lower symmetry was looked for, except any that an order of spins or orbitals brings, so the crystal may be unstable against one.", "The values with spin–orbit coupling rest on a further run, with no atom moved and the spins started along c. All the others leave it out. With Pa to Cm we haven't tested the coupling's effect on the formation energy against measurement, and it can differ much between functionals and between programs.", "The hull is built from a list of measured and predicted phases of these elements, in the same method. Most of those were relaxed by a learned potential and then loosely by DFT, which in a few left the potential's cell as it was.", "In our tests the cohesive energies of Th to Cm missed by up to 1 eV per atom.", "Without spin–orbit coupling, which lowers free atoms of Tl, Pb, Bi and Po, the cohesive energy is too high.", "The density takes Pu's mass number as 244.", "A label such as Br1 counts that element's sites, in the structure's order.", "The formation energy is relative to bcc Li, fcc Pb, distorted δ-Pu (not its usual form, antiferromagnetic in r²SCAN+rVV10, unlike the real metal) and solid Br₂.", "Our list of phases has no other structure of this formula, so none was compared.", "A partly filled 5f shell has several states in r²SCAN, and a calculation can end in one that is up to 0.1 eV per atom above the lowest, with another gap and another ranking of the magnetic orders.", "The moments on plutonium are the spins alone, without the orbital moment, which opposes the spin and is usually as large or larger. The real moments on plutonium, and their order, may be quite different, or they may vanish. With five 5f electrons plutonium's real moment is about 1 μB at most, and with six it is zero, so a larger spin here doesn't mean a larger real moment.", "Plutonium has no stable isotope, so this crystal is radioactive.", "r²SCAN+rVV10 can choose the wrong magnetic order, or give one to a crystal that really has none."], "caution": "Some of these results are doubtful; see the notes after them.", "structure": {"cell": {"a": 6.716, "b": 6.92, "c": 8.634, "alpha": 72.17, "beta": 89.82, "gamma": 78.62}, "sites": [["Li", "2i", 0.4585, 0.3532, 0.1768], ["Pb", "1a", 0, 0, 0], ["Pu", "1b", 0, 0, 0.5], ["Br", "2i", 0.0921, 0.2721, 0.2036], ["Br", "2i", 0.1246, 0.2383, 0.6689], ["Br", "2i", 0.3774, 0.7524, 0.5386], ["Br", "2i", 0.4174, 0.7384, 0.0685]], "relaxed_in": "r²SCAN+rVV10", "before_relaxation": {"source": "a calculated one from the Alexandria database", "space_group": "P-1", "cell": {"a": 6.998, "b": 7.252, "c": 8.84, "alpha": 72.24, "beta": 89.81, "gamma": 78.33}, "sites": [["Li", "2i", 0.4609, 0.3517, 0.1745], ["Pb", "1a", 0, 0, 0], ["Pu", "1b", 0, 0, 0.5], ["Br", "2i", 0.1162, 0.2404, 0.211], ["Br", "2i", 0.1262, 0.2177, 0.6723], ["Br", "2i", 0.3601, 0.7511, 0.5502], ["Br", "2i", 0.3972, 0.7276, 0.0652]]}}, "values": {"formation_energy_eV_per_atom": -1.466, "energy_above_hull_meV_per_atom": 44, "cohesive_energy_eV_per_atom": 3.29, "band_gap_eV": 0.69, "gap_is_direct": false, "least_direct_gap_eV": 0.75, "density_g_per_cm3": 4.91, "volume_Å3_per_atom": 31.15, "magnetic_order": "ferromagnetic", "kind_of_order_is_decided_in_this_method": false, "net_moment_μB_per_formula_unit": 4.0, "formation_energy_with_spin_orbit_eV_per_atom": -1.447, "band_gap_with_spin_orbit_eV": 0.64, "dimensions_of_bonding": 3, "is_polar": false, "nearest_neighbours_Å": {"Li–Br": 2.49, "Pu–Br": 2.72, "Pb–Br": 2.97}, "neighbours": {"Li": "4 Br at 2.49 to 2.62 Å [LiBr₄, with angles of 99 to 131°]", "Pb": "6 Br (2 at 2.97, 2 at 3.04 and 2 at 3.08 Å) [PbBr₆ octahedron, angles 80 to 100°]", "Pu": "6 Br (2 at 2.72, 2 at 2.75 and 2 at 2.82 Å) [PuBr₆ octahedron]", "Br1": "1 Li at 2.62 Å, 1 Pu at 2.82 Å and 1 Pb at 3.08 Å", "Br2": "1 Pu at 2.75 Å and 1 Pb at 3.04 Å", "Br3": "1 Li at 2.53 Å and 1 Pu at 2.72 Å", "Br4": "2 Li at 2.49 and 2.50 Å (81° apart) and 1 Pb at 2.97 Å"}, "shortest_distances_of_other_pairs_Å": {"Li–Li": 3.22}, "lowest_mixture_of_other_formulas": [{"formula": "Li2PuBr6", "space_group": "C2/m", "share_of_atoms": 0.75, "formation_energy_eV_per_atom": -1.662, "structure_is_by_analogy": true}, {"formula": "PbBr2", "space_group": "Pnma", "share_of_atoms": 0.25, "formation_energy_eV_per_atom": -1.055, "structure_is_from": "the Materials Project"}], "energy_above_that_mixture_meV_per_atom": 44}, "notes_on_the_results": {"notes": ["Through its 4 Br, Li shares an edge with 1 Li, and corners with 3 Pb and 2 Pu. Through its 6 Br, Pb shares edges with 2 Pu, and corners with 6 Li. Through its 6 Br, Pu shares edges with 2 Pb, and corners with 4 Li.", "The magnetic order is undecided, since the lowest states are too close to rank with confidence.", "The gap depends on the order: in r²SCAN+rVV10 and on the same k-points, another state, with opposed spins and no net moment, has a gap that is 0.11 eV wider.", "The band gap is indirect, from the zone-boundary point k = (0.5, 0, −0.5) to the zone-boundary point k = (0, 0.5, 0). Both edges of the gap belong to the majority spin. The least direct gap within one spin lies at the zone-boundary point k = (0.5, 0, −0.5). r²SCAN puts the filled 5f levels of plutonium too high and the empty ones too low, so the real gap may be much wider than r²SCAN's, as it was by 1.5 to 2 eV in our tests of three dioxides. Here k is in the reciprocal axes of the conventional cell.", "Spin–orbit coupling changes the gap by at most a third, and on average narrows the direct gaps by under a third of the least one, so the bands are taken not to be inverted by it."]}, "run_times": {"relaxation_and_ground_state": ["The learned potential PET-OMat, first guess at the structure, which DFT may not use (12 atoms): 10 s on 4 vCPUs (AMD EPYC).", "r²SCAN+rVV10 single point, 18 runs (spin-polarised): from 31 s (24 atoms, 24 k-points, light settings) to 4.5 min (24 atoms, 60 k-points) on 16 vCPUs, summing to 28 min.", "r²SCAN+rVV10 relaxation, with its SCF unconverged (12 atoms, 48 k-points, spin-polarised): 3.3 min on 16 vCPUs (Intel Xeon).", "r²SCAN+rVV10 relaxation (12 atoms, 48 k-points, spin-polarised, 7 steps): 10 min on 16 vCPUs (Intel Xeon).", "r²SCAN+rVV10 single point with band energies, 3 runs (12 atoms, spin-polarised): from 62 s (120 k-points, bands at 29 k-points) to 2.8 min (120 k-points, bands at 195 k-points) on 16 vCPUs, summing to 5.2 min.", "r²SCAN+rVV10+SOC single point with band energies, 2 runs (12 atoms, 36 k-points): 14 min (bands at 17 k-points) and 25 min (with a search for the band edges over many further k-points) on 16 vCPUs (Intel Xeon).", "Together these used 23 vCPU-hours."]}}